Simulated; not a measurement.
{"subject": "InAlP₂ with Cd on 3.12% of the Al sites (3.4×10²⁰ cm⁻³)", "series": ["Dopants on 3.12% of the Al sites of InAlP₂ (3.4×10²⁰ cm⁻³)", "Cd on Al in InAlP₂"], "host": {"name": "InAlP₂", "space_group": "P-4m2", "conventional_vectors_ang": {"a": [0.0, -4.016, 0.0], "b": [4.016, 0.0, 0.0], "c": [0.0, 0.0, 5.694]}, "about": "Its lattice was relaxed beforehand in our DFT code, with r²SCAN. It's an ordered model of an alloy whose real crystals are usually disordered.", "conduction_edge_at": "M", "valence_edge_at": "Γ"}, "cell": {"about": "One neutral dopant in a periodic cell with the undoped lattice, so the dopants form an ordered array, all of them substitutional, with no pairs, clusters or compensating defects. It doesn't show whether so much can be dissolved, or how much of it would be active in a real sample. In particular, one neutral dopant can't form a negative DX centre by taking another's electron.", "formula": "In32Al31P64Cd", "nearest_dopants_apart_ang": 16.1, "vectors_ang": [[16.066, 0.0, 0.0], [0.0, 16.066, 0.0], [8.033, 8.033, 11.388]]}, "structure": {"method": "r²SCAN in VASP 6.6.1 (our patched build), on a k-mesh of 3×3×3, through Γ, with our own optimiser. PBEsol first relaxed 6 starts with no symmetry in a cell of 64 atoms: the dopant on its site, with its neighbours moved out or in, with a bond broken in either of two ways, and shaken. r²SCAN then relaxed the lowest few there, each with the symmetry that it nearly had, and the best once more with no symmetry and a bond stretched. The lowest, and up to three others that might be lower at this concentration, were then relaxed in this cell. A form with less symmetry is taken only if it's lower by about 0.03 eV. In r²SCAN, a dopant whose valence differs from the replaced atom's began with a moment, and unless one is given lost it, or was lower without it. A hybrid's own relaxation, which wasn't run, might trap a carrier that this leaves free.", "site": "Al site, beside 4 P", "point_group": "-42m", "keeps_the_site's_symmetry": true, "dopant's_move_ang": 0.0, "bonds_ang": ["P 2.539", "P 2.539", "P 2.539", "P 2.539"], "the_replaced_atom's_bonds_ang": ["P 2.389", "P 2.389", "P 2.389", "P 2.389"], "atoms_near_the_dopant_ang": ["Cd 0.000 0.000 0.000", "P -2.141 0.000 -1.365", "P 0.000 -2.141 1.365", "P 0.000 2.141 1.365", "P 2.141 0.000 -1.365", "In -2.027 -2.008 -2.854", "In 2.008 2.027 2.854", "In -2.027 2.008 -2.854", "In 2.008 -2.027 2.854", "In 2.027 -2.008 -2.854", "In 2.027 2.008 -2.854", "In -2.008 2.027 2.854", "In -2.008 -2.027 2.854", "Al 0.000 4.053 0.017", "Al 0.000 -4.053 0.017", "Al 4.053 0.000 -0.017", "Al -4.053 0.000 -0.017"]}, "lattice_strain": {"method": "r²SCAN in VASP 6.6.1 (our patched build): the doped cell's stress, less the undoped cell's and corrected for the plane waves' cutoff and the forces left on its atoms, over the host's stiffness. This is the strain that would free the cell, to first order, averaged over the dopant's orientations. It includes the free carriers' own effect. The bands below are at the undoped lattice, and the gap's further change is the undoped host's under this strain, in r²SCAN.", "known_error": "Against measured lattices, for 17 dopants in Si, Ge, diamond, GaAs, GaSb and two oxides, the median error in the strain over the dopants' density was 0.25 Å³, or 9%, with every sign right, which passed our check. In those oxides, Nb's in SrTiO₃ was 1% too large, and Sn's in In₂O₃ 37% too small. It has no layered host.", "mean_linear_strain_percent": 0.115, "by_axis_percent": {"across c": 0.109, "along c": 0.126}, "linear_strain_over_the_dopants'_density_ang3": 3.37, "gap's_further_change_eV": 0.005}, "bands": {"method": "Each method is a self-consistent run in VASP 6.6.1 (our patched build) on the structure above, with a Gaussian smearing of 0.08 eV and no spin–orbit coupling. Our own script unfolds its orbitals by projecting them on the host's Bloch states. A doped cell's band edge is where most of the weight of the host's edge state has gone, so the dopant's own states may lie in the gap beyond it. Where the dopant splits degenerate states, an edge or valley is the mean of those that fold onto one k-point of the cell. Changes are from the same cell with no dopant, and an edge's own shift is against the mean potential at the cores of the host's atoms beyond the dopant's neighbours. A share on an atom is that of the weight within all the atoms' spheres. Carriers count as free where over half of their orbital (or 35%, if that gives a whole number of them) lies on the host's few states nearest the edge, or nearly all on its nearest dozen, and the edge itself holds some. Two filled orbitals that share one such state evenly count as one. The plane waves reach 330 eV, with the PAW files Al_GW, Cd_GW, In_d_GW and P_GW. The undoped host's Fermi surface for that many carriers comes from fine k-meshes of its primitive cell, in the same method, at 0 K, and gives the rigid bands' values. The unfolded band's shift and slope at 4 pairs of k-points then give the values with the dopant, and those with the same carriers in a uniform background in its place. Those points lie away from the array's Bragg planes, on HSE06's surface for the nearest of 0.5, 1, 2 or 3 carriers in the cell. An ordered array also slows an orbital just by mixing in the host's states that it folds nearby, as a random alloy wouldn't. So the slope is divided by that which the same mixture of up to 14 of the nearest would have in the rigid bands. The Fermi level and the edges keep the array's repulsion between those states, except among nearly level ones, whose mean is taken. The optical mass is ne²/ε₀ωp², with ωp unscreened, so a measured plasma edge lies lower by about √ε∞. It has no enhancement by phonons. None of these functionals has the carriers' dynamical screening, which narrows a real doped crystal's gap, and only the hybrid has part of their exchange. The array folds host states near the valence edge onto each other, and the dopant's self-consistent potential mixes them. The scattering potential is the root-mean-square matrix element between those that first become nearly level, about 0.17 eV from the edge and 0.48 Å⁻¹ apart, times the cell's volume. Where a second band is nearly level at the same wavevector, the mean includes the element with it too, which may be zero by symmetry. In the Born approximation the rate of scattering between them goes as its square. It isn't a mobility, and says nothing of scattering between other states. It's left out where the dopant mixes them strongly with further levels.", "known_error": "The masses missed our check against measured plasma energies: for 10 pairs of host and dopant, HSE06's median error was 32%, and the meta-GGAs' 19 to 34%. In HSE06, Mo in In₂O₃ got no mass, and counts as a miss. P in Ge was within 1%, Sn in In₂O₃ about 10% too light, C in GaAs 45% too heavy, and Nb in SrTiO₃ 65% too light. Two labs' masses for Al in ZnO themselves differ by a factor of 1.8. The rise of the absorption edge, or of the Fermi level over the valence edge, missed our check: for 10 donors in oxides and GaN, HSE06's was always above the measured one, by a median of 0.24 eV, or 82%, and the meta-GGAs' by 0.23 to 0.29 eV. It had the right order in 39 of the 41 pairs of one lab's samples that differ by over 0.05 eV. The gap's narrowing by carriers missed our check: for Si in β-Ga₂O₃ and Zn in GaAs, HSE06 gave only about 12% of that inferred from measurements, and the meta-GGAs about 5%. In our tests on F in ZnO and Al in Si, a cutoff of 620 eV with finer grids moved the meta-GGAs' change of gap, Fermi level and mass by at most 1%. For Al in 54 atoms of Si, a finer k-mesh moved HSE06's by 3%, 1% and under 1%. The array's shape matters. For 147 dopants in two shapes of cell, scaled to one concentration, r²SCAN's change of gap differed by a median of 0.012 eV (28% of it), and for one in ten by over 0.04 eV, or more than its own size. Between two shapes of cell, for 120 donors and acceptors in r²SCAN, the dopant's effect on the Fermi level differed by a median of 0.006 eV (2% of its depth), and for one in ten by over 0.04 eV (9%). Its effect on the mass differed by under 4% of the mass for nine in ten.", "r²SCAN, a meta-GGA": {"k_mesh": "3×3×3, through Γ", "spin": "It was started with a moment, and lost it.", "outcome": "Each dopant gives 1 free hole to the host's valence band, or 3.4×10²⁰ cm⁻³.", "undoped_gap_eV": 1.919, "gap_change_eV": -0.032, "conduction_edge": {"shift_eV": 0.027, "weight_kept_percent": 98, "on_the_dopant_percent": 0.4}, "valence_edge": {"shift_eV": 0.059, "weight_kept_percent": 90, "on_the_dopant_percent": 1.9, "split_between": [{"shift_eV": -0.328, "weight_percent": 8}, {"shift_eV": 0.059, "weight_percent": 90}]}, "next_valleys": [{"band": "conduction", "at": "0.21 of the way from Γ to Z", "from_the_edge_when_undoped_eV": 0.133, "change_eV": -0.009}, {"band": "conduction", "at": "R", "from_the_edge_when_undoped_eV": 0.264, "change_eV": -0.014}], "free_holes": {"with_the_dopant": {"fermi_level_below_the_valence_edge_eV": 0.129, "fermi_level_below_the_conduction_edge_eV": 2.017, "optical_mass_in_electron_masses": 0.613, "unscreened_plasma_energy_eV": 0.875}, "undoped_in_a_uniform_background": {"gap_change_eV": 0.014, "fermi_level_below_the_valence_edge_eV": 0.151, "optical_mass_in_electron_masses": 0.585, "unscreened_plasma_energy_eV": 0.896}, "undoped_with_rigid_bands": {"fermi_level_below_the_valence_edge_eV": 0.151, "optical_mass_in_electron_masses": 0.583, "optical_mass_by_axis": {"across c": 0.535, "along c": 0.712}, "unscreened_plasma_energy_eV": 0.897, "states_at_the_fermi_level_per_eV_cm3": 4.2e+21}, "rigid_bands'_change_with_spin_orbit_coupling": {"fermi_level's_depth_eV": 0.024, "optical_mass_percent": 3}}, "band_at_the_fermi_surface": {"slope_over_the_undoped_band's": 0.95, "at_each_pair_of_k_points": [0.95, 0.96, 0.95, 0.95], "with_only_the_seven_nearest_put_down_to_the_array": 0.97, "with_the_array's_own_slowing": 0.84, "weight_kept_percent": 75, "on_the_dopant_percent": 3.2, "mostly_in_its_shell": "p", "on_the_replaced_atom_when_undoped_percent": 0.2}, "scattering_potential_for_holes_eV_ang3": 160.0}, "TASK, a meta-GGA made for band gaps": {"k_mesh": "3×3×3, through Γ", "spin": "It was started with a moment, and lost it.", "outcome": "Each dopant gives 1 free hole to the host's valence band, or 3.4×10²⁰ cm⁻³.", "undoped_gap_eV": 2.309, "gap_change_eV": -0.035, "conduction_edge": {"shift_eV": 0.029, "weight_kept_percent": 98, "on_the_dopant_percent": 0.2}, "valence_edge": {"shift_eV": 0.065, "weight_kept_percent": 90, "on_the_dopant_percent": 2.0, "split_between": [{"shift_eV": -0.345, "weight_percent": 9}, {"shift_eV": 0.065, "weight_percent": 89}]}, "next_valleys": [{"band": "conduction", "at": "0.21 of the way from Γ to Z", "from_the_edge_when_undoped_eV": 0.373, "change_eV": -0.01}, {"band": "conduction", "at": "R", "from_the_edge_when_undoped_eV": 0.367, "change_eV": -0.015}], "free_holes": {"with_the_dopant": {"fermi_level_below_the_valence_edge_eV": 0.131, "fermi_level_below_the_conduction_edge_eV": 2.405, "optical_mass_in_electron_masses": 0.61, "unscreened_plasma_energy_eV": 0.877}, "undoped_in_a_uniform_background": {"gap_change_eV": 0.01, "fermi_level_below_the_valence_edge_eV": 0.155, "optical_mass_in_electron_masses": 0.576, "unscreened_plasma_energy_eV": 0.902}, "undoped_with_rigid_bands": {"fermi_level_below_the_valence_edge_eV": 0.155, "optical_mass_in_electron_masses": 0.575, "optical_mass_by_axis": {"across c": 0.534, "along c": 0.677}, "unscreened_plasma_energy_eV": 0.903, "states_at_the_fermi_level_per_eV_cm3": 4.1e+21}}, "band_at_the_fermi_surface": {"slope_over_the_undoped_band's": 0.94, "at_each_pair_of_k_points": [0.91, 0.96, 0.95, 0.94], "with_only_the_seven_nearest_put_down_to_the_array": 0.96, "with_the_array's_own_slowing": 0.83, "weight_kept_percent": 74, "on_the_dopant_percent": 3.4, "mostly_in_its_shell": "d", "on_the_replaced_atom_when_undoped_percent": 0.2}, "scattering_potential_for_holes_eV_ang3": 170.0, "notes": ["This method puts another state lowest at the conduction edge's k-point than the others do, so its edge and its change of gap are that state's."]}, "LAK, a meta-GGA made for gaps and bonding": {"k_mesh": "3×3×3, through Γ", "spin": "It was started with a moment, and lost it.", "outcome": "Each dopant gives 1 free hole to the host's valence band, or 3.4×10²⁰ cm⁻³.", "undoped_gap_eV": 2.322, "gap_change_eV": -0.037, "conduction_edge": {"shift_eV": 0.026, "weight_kept_percent": 98, "on_the_dopant_percent": 0.4}, "valence_edge": {"shift_eV": 0.063, "weight_kept_percent": 89, "on_the_dopant_percent": 2.1, "split_between": [{"shift_eV": -0.307, "weight_percent": 9}, {"shift_eV": 0.064, "weight_percent": 89}]}, "next_valleys": [{"band": "conduction", "at": "0.21 of the way from Γ to Z", "from_the_edge_when_undoped_eV": 0.137, "change_eV": -0.008}, {"band": "conduction", "at": "R", "from_the_edge_when_undoped_eV": 0.323, "change_eV": -0.015}], "free_holes": {"with_the_dopant": {"fermi_level_below_the_valence_edge_eV": 0.118, "fermi_level_below_the_conduction_edge_eV": 2.404, "optical_mass_in_electron_masses": 0.673, "unscreened_plasma_energy_eV": 0.835}, "undoped_in_a_uniform_background": {"gap_change_eV": 0.012, "fermi_level_below_the_valence_edge_eV": 0.141, "optical_mass_in_electron_masses": 0.632, "unscreened_plasma_energy_eV": 0.862}, "undoped_with_rigid_bands": {"fermi_level_below_the_valence_edge_eV": 0.142, "optical_mass_in_electron_masses": 0.63, "optical_mass_by_axis": {"across c": 0.585, "along c": 0.746}, "unscreened_plasma_energy_eV": 0.863, "states_at_the_fermi_level_per_eV_cm3": 4.5e+21}}, "band_at_the_fermi_surface": {"slope_over_the_undoped_band's": 0.94, "at_each_pair_of_k_points": [0.93, 0.95, 0.94, 0.93], "with_only_the_seven_nearest_put_down_to_the_array": 0.96, "with_the_array's_own_slowing": 0.81, "weight_kept_percent": 72, "on_the_dopant_percent": 3.5, "mostly_in_its_shell": "p", "on_the_replaced_atom_when_undoped_percent": 0.2}, "scattering_potential_for_holes_eV_ang3": 170.0}, "no_result": {"HSE06": "It wasn't run in this cell."}, "agreement": "The methods agree on the number of free carriers. At the undoped lattice the gap narrows in r²SCAN, TASK and LAK. Against the rigid bands', the optical mass changes by no more than 8% in r²SCAN, TASK and LAK."}, "run_times": ["PBEsol relaxation of a doped cell in VASP, 6 runs (64 atoms): 224 to 446 s each on 8 vCPUs (AMD EPYC, Intel Xeon).", "r²SCAN relaxation of a doped cell in VASP, 4 runs (64 to 128 atoms): 748 to 4,705 s each on 32 vCPUs (AMD EPYC, Intel Xeon).", "r²SCAN bands of the doped cell in VASP, 2 runs (128 atoms): 2,592 to 3,123 s each on 32 vCPUs (AMD EPYC, Intel Xeon).", "r²SCAN bands of the undoped cell in VASP (128 atoms): 3,022 s on 32 vCPUs (AMD EPYC).", "r²SCAN bands of the undoped cell with carriers in a uniform background in VASP (128 atoms): 2,655 s on 32 vCPUs (AMD EPYC).", "TASK bands of the doped cell in VASP (128 atoms): 4,834 s on 32 vCPUs (AMD EPYC).", "TASK bands of the undoped cell in VASP (128 atoms): 3,083 s on 32 vCPUs (Intel Xeon).", "TASK bands of the undoped cell with carriers in a uniform background in VASP (128 atoms): 1,816 s on 32 vCPUs (AMD EPYC).", "LAK bands of the doped cell in VASP (128 atoms): 5,240 s on 32 vCPUs (AMD EPYC).", "LAK bands of the undoped cell in VASP (128 atoms): 2,496 s on 32 vCPUs (AMD EPYC).", "LAK bands of the undoped cell with carriers in a uniform background in VASP (128 atoms): 2,247 s on 32 vCPUs (Intel Xeon).", "r²SCAN stress of the doped cell in VASP (128 atoms): 5,061 s on 32 vCPUs (AMD EPYC).", "r²SCAN stress of the undoped cell in VASP (128 atoms): 1,958 s on 32 vCPUs (AMD EPYC)."]}